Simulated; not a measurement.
{"material": "amorphous Ge₃₇Se₆₃", "nominal_atomic_percent": {"Ge": 37.0, "Se": 63.0}, "how_its_cells_were_made": "A learned potential (a NEP) cooled 6 melts of about 100 atoms (starting temperature 1200 K) at 0.7 K/ps, under 0.3 GPa, and another, PET-MAD, annealed them. VASP, in r²SCAN+rVV10 without spin, then relaxed each glass's atoms and volume at 0 K. The melts were cooled under a load, which was chosen to bring six trial glasses near their measured densities. So fast a quench leaves more disorder than a real glass has, and the composition may really crystallise or unmix.", "cell": "Number 2 of 6. One cell's values scatter about the glass's.", "atoms_in_the_cell": {"Ge": 37, "Se": 63}, "structure": {"method": "A learned potential's quench, last relaxed in r²SCAN+rVV10 by our DFT code.", "cubic_cell_side_angstrom": 14.294, "positions_angstrom": {"Ge": [[3.54, 1.24, 4.46], [12.11, 5.74, 1.04], [13.82, 10.62, 5.59], [10.6, 0.12, 10.07], [13.27, 9.35, 1.59], [3.32, 6.29, 12.03], [5.27, 6.66, 0.89], [10.46, 2.41, 4.64], [11.31, 10.89, 10.75], [8.48, 5.28, 14.26], [5.28, 10.14, 6.49], [9.08, 5.01, 11.25], [5.23, 8.09, 9.63], [0.19, 5.47, 13.15], [3.05, 11.92, 9.55], [10.45, 2.97, 2.02], [2.9, 14.21, 13.03], [14.03, 6.99, 6.06], [8.37, 11.11, 4.89], [6.05, 0.37, 14.19], [12.35, 2.68, 11.41], [1.92, 2.94, 11.71], [12.09, 12.37, 3.25], [1.09, 13.23, 3.4], [6.68, 8.08, 3.83], [11.98, 12.75, 12.95], [10.26, 14.1, 6.5], [4.54, 4.93, 4.02], [2.31, 1.37, 8.14], [12.95, 8.5, 8.41], [9.53, 3.47, 8.53], [0.64, 11.48, 0.1], [7.38, 12.37, 11.64], [2.2, 9.04, 7.76], [8.58, 14.06, 2.81], [1.32, 3.78, 5.52], [4.51, 0.49, 11.19]], "Se": [[6.17, 12.37, 13.82], [11.43, 8.58, 10.22], [4.95, 9.66, 4.18], [6.91, 8.28, 1.48], [0.62, 12.79, 5.72], [8.48, 6.92, 12.54], [7.14, 11.58, 6.87], [13.7, 4.98, 4.86], [0.2, 6.66, 8.4], [1.3, 8.56, 5.2], [7.62, 1.38, 1.34], [1.02, 10.63, 2.33], [8.7, 1.4, 9.36], [2.58, 11.86, 13.08], [10.74, 14.08, 1.94], [0.11, 4.15, 10.83], [9.84, 4.1, 6.29], [14.22, 10.5, 8.19], [3.57, 9.45, 10.47], [4.68, 5.81, 10.15], [9.83, 5.68, 1.96], [4.48, 7.88, 13.36], [9.24, 3.41, 13.01], [10.46, 0.24, 12.47], [12.51, 1.26, 9.38], [3.46, 6.26, 2.38], [3.61, 2.46, 9.98], [6.4, 1.54, 12.15], [8.43, 0.9, 4.93], [3.66, 13.34, 3.71], [7.45, 8.89, 9.99], [13.54, 7.13, 2.4], [8.74, 8.77, 4.75], [11.22, 10.29, 2.16], [7.44, 11.99, 2.87], [13.84, 9.58, 13.58], [3.21, 5.12, 5.99], [1.4, 13.86, 9.18], [6.67, 5.82, 4.59], [12.81, 3.54, 1.53], [13.46, 13.35, 0.44], [10.59, 11.86, 5.31], [5.27, 13.14, 9.7], [7.09, 9.96, 12.04], [5.2, 7.89, 7.26], [12.16, 0.95, 5.41], [3.25, 4.19, 13.21], [10.4, 10.94, 12.97], [4.21, 1.31, 6.75], [11.87, 7.98, 6.36], [10.13, 12.23, 9.15], [1.19, 7.24, 11.77], [7.71, 4.81, 9.34], [6.34, 4.57, 0.64], [3.85, 0.95, 0.61], [12.16, 6.45, 13.1], [0.61, 2.92, 7.59], [11.15, 4.63, 10.0], [3.3, 11.33, 7.02], [13.32, 12.11, 11.09], [1.42, 2.14, 3.82], [5.17, 2.7, 3.46], [0.88, 1.11, 12.75]]}}, "density": {"method": "The volume that VASP's r²SCAN+rVV10 gave after the learned potential's quench.", "known_error": "It was about 4% under the measured density in 32 chalcogenide glasses and films.", "g_per_cm3": 4.36}, "thermal_conductivity": {"method": "Calculated by the harmonic theory of Allen and Feldman, in r²SCAN+rVV10 without spin, by our plane-wave PAW DFT code. That relaxed the cell's atoms again at its volume, to 0.003 eV/Å, and found its force constants by perturbation theory, at 300 eV and Γ. They were interpolated to 4×4×4 wavevectors, with the long-ranged forces of the Born charges. A mode's diffusivity sums its couplings to the others by the heat flux, and we gave that sum's delta function a Gaussian's standard deviation of 0.41 meV, which is four spacings of the lower half of the modes. The modes have Bose–Einstein statistics, and the structure is frozen at every temperature. Anharmonicity, the long free paths of sound waves, any electrons' heat and a film's interfaces are left out.", "known_error": "It usually reads low, and it failed its check on changes. For about 35 chalcogenide glasses and films at room temperature, it gave a median of about 0.75 of the measured value, and 0.6 to 1.15 for eight in ten. Most bulk selenides read about 0.7, as did Ge₂Sb₂Te₅, the best-measured film, while one laboratory's films and two Te-rich glasses mostly read high. It followed the changes among bulk Ge–Ga–Se glasses, but among like tellurides it did worse than assuming none. Other temperatures are unchecked, and many such glasses soften or crystallise below 600 K.", "at_300_k_w_per_m_k": 0.166, "along_x_y_and_z_at_300_k_w_per_m_k": [0.136, 0.189, 0.174], "by_temperature_w_per_m_k": {"100 K": 0.146, "150 K": 0.157, "200 K": 0.162, "250 K": 0.165, "300 K": 0.166, "400 K": 0.168, "500 K": 0.169, "600 K": 0.169}}, "dielectric_response": {"method": "Perturbation theory in r²SCAN+rVV10 by our DFT code, on one shifted k-point, with the ions' part from the harmonic modes at Γ. One soft mode can dominate that part in a cell.", "known_error": "These weren't checked against measurements, and defect levels in a quenched cell's gap can inflate them. In 99 chalcogenide cells the electronic constant was a median 6% above that of a method in VASP, and the static one 9%. In this cell, the program warned that the k-points may be too few for this response.", "electronic_dielectric_constant": 7.45, "static_dielectric_constant": 13.1, "mean_born_charges_e": {"Ge": 2.38, "Se": -1.4}}, "run_times": ["r²SCAN+rVV10 relaxation, perturbation theory with a field and Allen–Feldman sums in our DFT code (100 atoms): 943 s on 16 vCPUs (AMD EPYC)."]}